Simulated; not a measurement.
{"property": "core-level binding energies and their shifts (XPS)", "surface": "bare Cu(111)", "species": "CoCp(CO)2 (dicarbonyl(cyclopentadienyl)cobalt), adsorbed whole. 2 of its C are each bonded to 1 Cu of the surface; its Co is bonded to 1 Cu of the surface.", "structure_from": "r²SCAN+rVV10 in our DFT code relaxed it, after a search with a learned potential. It's the lowest structure found in which the adsorbate stays whole, and its reactions, which may lead lower, weren't searched for. In that functional it lies at -1.34 eV from the clean slab and the free adsorbate.", "series": ["Core levels after adsorption of compounds of Co on bare Cu(111), changing the ligands", "Core levels after adsorption of CoCp(CO)2 on the close-packed faces of bare metals, changing the metal", "Core levels after adsorption of CoCp(CO)2 on the metals, nitrides and oxides that meet in selective deposition, changing the surface"], "slab": "The slab was cut from the bulk crystal, with 4 atomic layers. The lowest 2 are held at the bulk's places. Here its cell has 64 Cu, Co, 7 C, 5 H and 2 O in all, on 0.88 nm², which makes 1.14 of the added species per nm².", "definition": "A binding energy is the energy that takes one electron out of that atom's core shell, with the other electrons relaxed and the nuclei held, as in the main line of an X-ray photoelectron spectrum (XPS). It counts from the Fermi level. For a shift from a gas, the clean face's work function is added. A shift is this line less the other, so that a positive one is a higher binding energy. Its initial-state part is the change in the depth of the shell's Kohn–Sham level without a hole, and its final-state part is the rest, which is negative where the hole is better screened. Satellites, multiplets and vibrations are left out.", "method": "Plane-wave PAW DFT in VASP 6.6.1, in r²SCAN, RPBE and PBEsol, all on that one structure, with a cutoff of 450 eV, real-space projectors, Gaussian smearing of 0.15 eV, a shifted 4×4 mesh, and the Coulomb kernel cut off across the vacuum. The PAW files are Cu, Co, C, H and O. Each energy is the difference of two self-consistent total energies, with and without the hole (ΔSCF). The hole is spherical and has no spin, and the rest of the core is frozen. The runs have no spin. The electron goes to the Fermi level. Our own classical correction, for a charge and its mirror image with the calculated dipole, takes out the repulsion of the hole's periodic images. Charges are Bader's, from critic2, and count the hole's own. They're only a rough guide to a shift, since a hole makes its atom's basin swell, and the border between two atoms of one element moves easily. So a species' gain of Bader electrons overstates what the hole draws from the slab, most of all where its atom is bonded to the surface. A bond here is a distance within about 0.4 Å of the sum of two covalent radii.", "scale": "The calculation gives only differences, so each functional is made to match one measured line of each element, which no shift depends on: Co 2p3/2 at 778.06 eV from the Fermi level in CoTe₂ (as given by Shelke et al., 2025); C 1s at 290.84 eV in CH4 gas (as given by Wang and Chong, 2025); O 1s at 539.9 eV in H2O gas (as given by Ozaki et al., 2016); Cu 2p3/2 at 932.7 eV from the Fermi level in copper (as given by the X-Ray Data Booklet).", "known_errors": "Our lab check was on faces of metals, clean and with atoms or small molecules. r²SCAN missed 19 measured shifts of the substrate's own top atoms by 0.07 eV on average, or 20% of their mean size (RPBE by 0.06 eV and PBEsol by 0.06 eV), and by 0.1 at most, and had the right sign in 15 of the 15 of 0.2 eV or more. It missed 34 binding energies by 0.20 eV on average, or 0.05% (RPBE by 0.26 eV and PBEsol by 0.27 eV), and by 0.7 at most. In a change of those from one species or surface to another it missed by 0.29 eV, or 23% of the changes' mean size. That met our own marks. It had no case like this one, with such a species on this sort of substrate, so these values' errors may be larger. A transition metal's own line in a compound is less sure: r²SCAN missed 6 measured shifts of Ti, Cr, Fe and Co between gases by 0.45 eV on average, or 18% (HSE06 by 0.30 eV). The scale of Co is set in a metallic crystal, and carries over to other materials less well. On such scales r²SCAN's binding energies of gases were off from measurements by -0.1 to +0.1 eV for Sn, -1.2 to -0.3 eV for Ti, -1.1 to -0.3 eV for Cr, +0.3 to +0.4 eV for Fe and +0.2 to +0.9 eV for Co (at most 0.3%), and no other element was tested. A distance between such a line and another element's has that error too, and shifts between like compounds should be surer. On the molecules by which we chose the PAW files, r²SCAN's shifts differed on average from those of all-electron PySCF, whose whole core relaxes, by 0.04 eV for Co (5%; 2 molecules; 0.17 eV in the final-state part alone), 0.05 eV for C (1%; 10 molecules; 0.03 eV in the final-state part alone), 0.03 eV for O (2%; 8 molecules; 0.05 eV in the final-state part alone) and 0.09 eV for Cu (16%; 3 molecules; 0.10 eV in the final-state part alone). In tests on Al, Cu or Ru, a line moved by 0.02 eV on average and 0.07 at most with the holes twice as far apart, at the same coverage (6 holes, in PBEsol); by 0.01 eV on average and 0.02 at most with a finer k-mesh (6 holes, in PBEsol); by 0.04 eV on average and 0.14 at most with a cutoff of 600 eV and exact projectors (6 holes, in r²SCAN). At the top of a tall species the holes' distance moved one by 0.11 eV. No thicker slab of a metal was tested. No shift of a surface species from a free molecule was checked against measurements, and such a one also has the error of the face's vacuum level. The lines are for this coverage, and include the field of the species in the other cells. In three PBEsol tests outside metals, a quarter of the coverage moved a line by 0.14 to 0.37 eV, or 14 to 27% of the species' change to the vacuum level. A line also depends on its structure: bonds 0.02 Å shorter moved one molecule's Hf 4f by 0.22 eV.", "substrate": {"about": "Its own lines are of a hole in a supercell of 64 atoms of the bulk crystal, at the slab's calculated lattice. The scales' crystals have lattices of their own, so even a pure metal's line can differ a little from the one that sets its scale.", "binding_energy_eV": {"Cu 2p3/2": {"r²SCAN": 932.8, "RPBE": 932.81, "PBEsol": 932.81}}, "clean_face's_work_function_eV": {"r²SCAN": 4.85, "RPBE": 4.61, "PBEsol": 4.92}, "work_function_with_the_species_in_r²SCAN_eV": 3.94}, "lines": [{"line": "Co 2p3/2", "atom": "Co1", "which_is": "Co in CoCp(CO)2, bonded to 7 C, and to Cu of the surface", "atoms_like_it_with_itself": 1, "bond_lengths_ang": {"C": "1.81 to 2.19", "surface Cu": [2.69]}, "height_over_the_clean_face's_outermost_heavy_atom_ang": 2.3, "binding_energy_eV": {"r²SCAN": 779.09, "RPBE": 779.12, "PBEsol": 779.17}, "shifts": [{"from": "free CoCp(CO)2's Co bonded to 7 C", "eV": {"r²SCAN": -2.53, "RPBE": -2.6, "PBEsol": -2.34}, "initial-state_part_in_r²SCAN_eV": 0.87, "final-state_part_in_r²SCAN_eV": -3.4}], "in_r²SCAN": {"bader_charge_without_and_with_the_hole_e": [0.55, 0.42], "species'_gain_of_bader_electrons_with_the_hole": 1.07, "correction_for_the_hole's_images_already_included_eV": 0.0}}, {"line": "C 1s", "atom": "C2", "which_is": "C in CoCp(CO)2, bonded to O and Co, and to Cu of the surface", "atoms_like_it_with_itself": 2, "bond_lengths_ang": {"O": [1.17], "Co": [1.81], "surface Cu": [2.03]}, "height_over_the_clean_face's_outermost_heavy_atom_ang": 2.1, "binding_energy_eV": {"r²SCAN": 285.92, "RPBE": 285.83, "PBEsol": 286.06}, "shifts": [{"from": "free CoCp(CO)2's C bonded to O and Co", "eV": {"r²SCAN": -2.05, "RPBE": -2.11, "PBEsol": -1.88}, "initial-state_part_in_r²SCAN_eV": 1.13, "final-state_part_in_r²SCAN_eV": -3.18}], "in_r²SCAN": {"bader_charge_without_and_with_the_hole_e": [0.83, 0.15], "species'_gain_of_bader_electrons_with_the_hole": 1.05, "correction_for_the_hole's_images_already_included_eV": 0.0}}, {"line": "O 1s", "atom": "O3", "which_is": "O in CoCp(CO)2, bonded to C", "atoms_like_it_with_itself": 2, "bond_lengths_ang": {"C": [1.17]}, "height_over_the_clean_face's_outermost_heavy_atom_ang": 2.7, "binding_energy_eV": {"r²SCAN": 531.69, "RPBE": 531.66, "PBEsol": 531.75}, "shifts": [{"from": "free CoCp(CO)2's O bonded to C", "eV": {"r²SCAN": -2.48, "RPBE": -2.6, "PBEsol": -2.41}, "initial-state_part_in_r²SCAN_eV": 0.51, "final-state_part_in_r²SCAN_eV": -2.99}], "in_r²SCAN": {"bader_charge_without_and_with_the_hole_e": [-1.16, -0.76], "species'_gain_of_bader_electrons_with_the_hole": 0.91, "correction_for_the_hole's_images_already_included_eV": 0.0}}, {"line": "C 1s", "atom": "C4", "which_is": "C in CoCp(CO)2, bonded to H, 2 C and Co", "atoms_like_it_with_itself": 5, "bond_lengths_ang": {"H": [1.08], "C": [1.42, 1.43], "Co": [2.18]}, "height_over_the_clean_face's_outermost_heavy_atom_ang": 3.0, "binding_energy_eV": {"r²SCAN": 284.45, "RPBE": 284.41, "PBEsol": 284.49}, "shifts": [{"from": "free CoCp(CO)2's C bonded to H, 2 C and Co", "eV": {"r²SCAN": -1.61, "RPBE": -1.78, "PBEsol": -1.6}, "initial-state_part_in_r²SCAN_eV": 0.94, "final-state_part_in_r²SCAN_eV": -2.55}], "in_r²SCAN": {"bader_charge_without_and_with_the_hole_e": [-0.11, -1.27], "species'_gain_of_bader_electrons_with_the_hole": 0.8, "range_of_the_like_atoms'_initial-state_shifts_from_this_one_eV": [-0.04, 0.09], "correction_for_the_hole's_images_already_included_eV": -0.01}}, {"line": "Cu 2p3/2", "atom": "Cu5", "which_is": "surface Cu bonded to 9 Cu, and to C of the species", "atoms_like_it_with_itself": 2, "bond_lengths_ang": {"Cu": "2.51 to 2.60", "species C": [2.03]}, "height_over_the_clean_face's_outermost_heavy_atom_ang": 0.1, "binding_energy_eV": {"r²SCAN": 933.14, "RPBE": 933.13, "PBEsol": 933.13}, "shifts": [{"from": "the substrate's own line", "eV": {"r²SCAN": 0.34, "RPBE": 0.32, "PBEsol": 0.32}, "initial-state_part_in_r²SCAN_eV": 0.51, "final-state_part_in_r²SCAN_eV": -0.17}], "in_r²SCAN": {"bader_charge_without_and_with_the_hole_e": [0.07, 0.55], "range_of_the_like_atoms'_initial-state_shifts_from_this_one_eV": [0.0, 0.07], "correction_for_the_hole's_images_already_included_eV": 0.0}}, {"line": "Cu 2p3/2", "atom": "Cu6", "which_is": "surface Cu bonded to 9 Cu, and to Co of the species", "atoms_like_it_with_itself": 1, "bond_lengths_ang": {"Cu": "2.50 to 2.55", "species Co": [2.69]}, "height_over_the_clean_face's_outermost_heavy_atom_ang": 0.0, "binding_energy_eV": {"r²SCAN": 932.61, "RPBE": 932.6, "PBEsol": 932.6}, "shifts": [{"from": "the substrate's own line", "eV": {"r²SCAN": -0.19, "RPBE": -0.21, "PBEsol": -0.22}, "initial-state_part_in_r²SCAN_eV": -0.31, "final-state_part_in_r²SCAN_eV": 0.12}], "in_r²SCAN": {"bader_charge_without_and_with_the_hole_e": [-0.01, 0.5], "correction_for_the_hole's_images_already_included_eV": 0.0}}], "agreement_of_the_functionals": {"shifts_whose_sign_they_agree_on": 6, "shifts_whose_sign_they_disagree_on": 0, "their_mean_span": "0.15 eV, or 10% of the shifts' mean size"}, "clean_face's_top_atoms'_binding_energies_in_r²SCAN_eV": ["Cu bonded to 9 Cu, 0.0 Å deep: 932.48", "Cu bonded to 12 Cu, 2.0 Å deep: 932.77"], "structure": {"about": "In Å, with z along the outward normal. The atoms with lines are numbered, and the rest of the species and the slab's nearest atoms follow.", "cell_ang": [[10.07, 0.0, 0.0], [-5.035, 8.721, 0.0], [0.0, 0.0, 22.0]], "atoms": ["Co1 0.00 0.00 0.00", "C2 1.36 -1.18 -0.17", "O3 -1.90 -2.08 0.38", "C4 -0.89 1.85 0.71", "Cu5 1.32 -0.70 -2.13", "Cu6 0.03 1.48 -2.24", "C 0.09 0.24 2.04", "C 1.12 1.02 1.45", "C 0.51 2.03 0.64", "C -1.15 0.75 1.57", "H 0.22 -0.61 2.70", "H 2.18 0.88 1.58", "H 1.03 2.80 0.10", "H -1.64 2.46 0.22", "H -2.13 0.36 1.81", "O 2.08 -1.89 0.43", "C -1.27 -1.30 -0.22", "Cu -1.26 -0.71 -2.14", "Cu 0.04 0.00 -4.26", "Cu -1.21 2.18 -4.30", "Cu 3.83 -0.70 -2.29", "Cu 1.29 2.18 -4.31", "Cu -1.23 3.67 -2.31", "Cu 1.29 3.67 -2.32", "Cu 2.56 1.49 -2.29", "Cu 2.56 -2.90 -2.29", "Cu -2.50 1.49 -2.29", "Cu 0.03 -2.92 -2.31", "Cu 2.54 0.01 -4.29", "Cu 1.30 -2.14 -4.29", "Cu 2.53 5.82 -2.29", "Cu 6.30 -0.70 -2.29", "Cu 1.29 -5.07 -2.28", "Cu -2.46 0.01 -4.29", "Cu 0.04 4.37 -4.32"]}, "run_times": ["the ground state of a slab in VASP, in PBEsol and then RPBE and then r²SCAN (79 atoms): 2,603 s on 16 vCPUs (Intel Xeon).", "a core hole of a slab in VASP, in PBEsol and then RPBE and then r²SCAN, 6 runs (79 atoms): 1,910 to 3,108 s each on 16 vCPUs (AMD EPYC, Intel Xeon)."]}